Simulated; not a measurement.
{"formula": "K2AuBi", "space_group": "Cmcm", "property": "Seebeck coefficient against doping and temperature", "of": {"carriers": "electrons"}, "method": {"name": "Boltzmann equation at a constant relaxation time, on r²SCAN's bands with spin–orbit coupling and without rVV10", "program": "The DFT code and BoltzTraP2 26.3.1", "known_error": "In our only tests with gaps over 1 eV in r²SCAN, on three oxides and TiCoSb, whose gaps reach 2.2 eV, it fell short of all 14 measured coefficients, typically by a third."}, "notes": ["BoltzTraP2 interpolated the bands from 421 k-points that symmetry leaves distinct, and misses further points near the edges by about 1 meV.", "Each mass is that of one parabolic band with as many electrons and the same conductivity or Seebeck coefficient. Those are of the electrons alone, and count the undoped crystal's own among them.", "The values without an axis are for grains of all orientations side by side.", "While one sign of carrier conducts, the coefficient depends on how the relaxation time changes with energy, and not on its length. The second set of values has scattering in proportion to the density of states, which in doped crystals missed measurements by more, nearly always falling short, and sometimes had the wrong sign.", "Doping only moves the Fermi level in the static crystal's bands, which is crude at 10²¹ per cm³. Phonon drag and polarons are left out, and whether the crystal can be so doped or so heated isn't calculated.", "The remaining notes are on the crystal's structure and ground state.", "With spin–orbit coupling a gap in r²SCAN+rVV10 is usually too narrow, so it needn't be nearer the real one than the gap without."], "caution": "Some of these results are doubtful; see the notes after them.", "structure": {"cell": {"a": 10.576, "b": 7.872, "c": 6.583}, "sites": [["K", "8g", 0.1702, 0.3214, 0.25], ["Au", "4a", 0, 0, 0], ["Bi", "4c", 0, 0.721, 0.25]], "relaxed_in": "r²SCAN+rVV10", "starting_structure": "a calculated one from the Materials Project"}, "values": {"net_doping_per_cm3": [1e+18, 1e+19, 1e+20, 1e+21], "seebeck_coefficient_microvolt_per_K": {"300 K": [-414, -223, -78, -42], "600 K": [-519, -324, -158, -81], "900 K": [-573, -407, -230, -116]}, "seebeck_coefficient_with_scattering_by_density_of_states_microvolt_per_K": {"300 K": [-363, -176, -37, 2], "600 K": [-448, -253, -77, 2], "900 K": [-498, -308, -122, -9]}, "seebeck_coefficient_by_axis_microvolt_per_K": {"a": {"300 K": [-407, -215, -64, -41], "600 K": [-494, -298, -123, -105], "900 K": [-549, -372, -196, -144]}, "b": {"300 K": [-417, -224, -74, -47], "600 K": [-515, -319, -151, -122], "900 K": [-532, -415, -244, -175]}, "c": {"300 K": [-416, -224, -81, -42], "600 K": [-525, -330, -166, -73], "900 K": [-586, -411, -232, -100]}}, "conductivity_over_relaxation_time_1e18_per_ohm_m_s": {"300 K": [0.067, 0.67, 6.2, 41], "600 K": [0.062, 0.61, 5.7, 39], "900 K": [0.057, 0.53, 5.0, 36]}, "conductivity_over_relaxation_time_by_axis_1e18_per_ohm_m_s": {"a": {"300 K": [0.033, 0.33, 2.7, 6.8], "600 K": [0.027, 0.27, 2.2, 8.5], "900 K": [0.022, 0.2, 1.7, 9.5]}, "b": {"300 K": [0.028, 0.28, 2.6, 13], "600 K": [0.026, 0.26, 2.3, 15], "900 K": [0.025, 0.22, 2.1, 17]}, "c": {"300 K": [0.14, 1.4, 13, 100], "600 K": [0.13, 1.3, 13, 94], "900 K": [0.13, 1.2, 11, 82]}}, "undoped_seebeck_coefficient_microvolt_per_K": {"600 K": -418, "900 K": -330}, "undoped_seebeck_coefficient_with_scattering_by_density_of_states_microvolt_per_K": {"600 K": -892, "900 K": -591}, "undoped_seebeck_coefficient_by_axis_microvolt_per_K": {"a": {"600 K": -668, "900 K": -423}, "b": {"600 K": 189, "900 K": 73}, "c": {"600 K": -576, "900 K": -439}}, "undoped_conductivity_over_relaxation_time_1e18_per_ohm_m_s": {"600 K": 0.00027, "900 K": 0.017}, "undoped_conductivity_over_relaxation_time_by_axis_1e18_per_ohm_m_s": {"a": {"600 K": 0.0001, "900 K": 0.0057}, "b": {"600 K": 0.00018, "900 K": 0.01}, "c": {"600 K": 0.00054, "900 K": 0.034}}, "undoped_carriers_of_each_sign_per_cm3": {"600 K": 3300000000000000.0, "900 K": 2.3e+17}, "fermi_level_above_the_conduction_band_bottom_eV": {"300 K": [-0.06, 0.01, 0.13, 0.38], "600 K": [-0.18, -0.05, 0.1, 0.36], "900 K": [-0.33, -0.15, 0.05, 0.33]}, "conductivity_mass_in_electron_masses": {"300 K": [0.42, 0.42, 0.46, 0.68], "600 K": [0.46, 0.46, 0.5, 0.72], "900 K": [0.52, 0.53, 0.56, 0.78]}, "seebeck_mass_in_electron_masses": {"300 K": [0.54, 0.54, 0.58, 1.4], "600 K": [0.61, 0.62, 0.71, 1.4], "900 K": [0.78, 0.79, 0.89, 1.4]}, "highest_power_factor_over_relaxation_time_1e10_W_per_m_K2_s": {"300 K": 7.4, "600 K": 26, "900 K": 49}, "doping_at_that_power_factor_per_cm3": {"300 K": 1e+21, "600 K": 1e+21, "900 K": 1e+21}, "seebeck_coefficient_at_that_power_factor_microvolt_per_K": {"300 K": -43, "600 K": -81, "900 K": -116}, "with_a_coefficient_of_at_least_100_microvolt_per_K": {"highest_power_factor_over_relaxation_time_1e10_W_per_m_K2_s": {"300 K": 4.0, "600 K": 24}, "doping_at_that_power_factor_per_cm3": {"300 K": 4e+19, "600 K": 5e+20}, "seebeck_coefficient_at_that_power_factor_microvolt_per_K": {"300 K": -129, "600 K": -100}}, "gap_of_these_bands_eV": 1.1}, "ground_state": {"method": "r²SCAN+rVV10", "program": "dft", "energy_above_hull_meV_per_atom": 0, "magnetic_order": "none"}, "notes_on_the_results": {"notes": ["The undoped crystal's own electrons and holes change the coefficient by 10 μV/K or more up to 10¹⁸ per cm³ at 900 K, and the second set's often at heavier doping and lower temperature too. Those values hang on the gap, and on giving electrons and holes the same relaxation time. r²SCAN usually makes a gap too narrow. HSE06 gives these bands a gap of 1.28 eV.", "The bands have a gap of 1.10 eV, against a gap of 1.23 eV without spin–orbit coupling.", "Within 0.3 eV of their bottom, the conduction bands have minima at Γ (one valley) and at the zone-boundary point k = (1, 0, 0) (one valley, 0.24 eV higher). Here k is in the reciprocal axes of the conventional cell. Valleys with a barrier of under 15 meV between them count as one.", "The undoped values hang on the gap, and the coefficient above all on the assumption that electrons and holes have the same relaxation time. At 600 K they hold only for a perfect crystal, since a real one's defects can outnumber so few carriers. At 600 K the coefficient can be tens of μV/K off, since the sums count no state over 18 kT from the Fermi level. At 300 K the gap is too wide for the sums to give them.", "The highest power factor is sought among the dopings of 10¹⁷ to 10²¹ per cm³ that give the coefficient the carriers' own sign, and leave the Fermi level within 0.5 eV of the gap. At 600 and 900 K it is still rising at one of those limits. At 300 and 600 K its coefficient is under 100 μV/K in size, so the carriers' own conduction of heat would leave a poor thermoelectric.", "The remaining notes are on the crystal's structure and ground state.", "Spin–orbit coupling narrows the gap in r²SCAN+rVV10 little, if at all. In our tests on such compounds of Pb, Bi or Po, that gap was typically 20 to 30% narrower than HSE06's, which may itself be too wide."]}, "run_times": {"this_property": ["r²SCAN single point, 2 runs (8 atoms): 7 s (36 k-points) and 12 s (144 k-points) on 4 vCPUs (AMD EPYC).", "r²SCAN single point with band energies, 2 runs (8 atoms, 36 k-points): 12 s (bands at 30 k-points) and 15 s (bands at 53 k-points) on 4 vCPUs (AMD EPYC).", "r²SCAN+SOC single point with band energies, 4 runs (8 atoms, 36 k-points): from 11 s (bands at 22 k-points) to 46 s (bands at 189 k-points) on 16 vCPUs (AMD EPYC), summing to 1.9 min.", "BoltzTraP2, band interpolation and Boltzmann transport (8 atoms, 8 bands, 421 irreducible k-points): 13 s on 4 vCPUs (AMD EPYC).", "BoltzTraP2, band interpolation and search for valleys (8 atoms, 8 bands, 421 irreducible k-points): 11 s on 4 vCPUs (AMD EPYC).", "Together these used 34 vCPU-minutes."]}}